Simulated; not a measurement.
{"formula": "Cu2ScGaO4", "space_group": "P-3m1", "property": "spin–orbit splittings at the band edges", "method": {"name": "r²SCAN with spin–orbit coupling", "program": "dft", "known_error": "In our tests on 11 semiconductors with no atom heavier than tellurium, r²SCAN's split-off energies were typically 5% under the measured ones (in Carrier and Wei, arXiv:cond-mat/0403409), while its gaps are usually too narrow, and its spin splittings have had only one test against measurement (Sakano et al., arXiv:1205.3005)."}, "notes": ["The bands, and so the gap, were made self-consistent with spin–orbit coupling, with no atom moved.", "The crystal has an inversion, which with time reversal keeps every level twofold, so no band's spins are split.", "Coordinates of k are in the reciprocal axes of the conventional cell.", "The remaining notes are on the crystal's structure and ground state.", "r²SCAN binds monovalent Cu in oxides too weakly against divalent Cu and the metal, by about 0.1 eV for each Cu atom in our test against measurement. So it makes Cu₂O unstable against CuO and Cu, though the real one is stable.", "r²SCAN puts Cu's and Ag's filled d levels too high, so such a compound's gap is typically 0.8 to 1.5 eV too narrow, and can close."], "structure": {"cell": {"a": 3.092, "c": 11.411}, "sites": [["Cu", "2d", "1/3", "2/3", 0.2538], ["Sc", "1a", 0, 0, 0], ["Ga", "1b", 0, 0, 0.5], ["O", "2d", "1/3", "2/3", 0.0937], ["O", "2d", "1/3", "2/3", 0.4154]], "relaxed_in": "r²SCAN", "starting_structure": "a calculated one from the Open Quantum Materials Database"}, "values": {"r²SCAN_gap_without_the_coupling_eV": 1.39, "r²SCAN_gap_with_the_coupling_eV": 1.38, "valence_top_at": "near k = (0.41, 0.18, 0.5)", "conduction_bottom_at": "Γ", "valence_spin_splitting_meV": 0, "valence_spin_splitting_coefficient_α_eV_Å": 0, "conduction_spin_splitting_meV": 0, "conduction_spin_splitting_coefficient_α_eV_Å": 0}, "ground_state": {"method": "r²SCAN", "program": "dft", "energy_above_hull_meV_per_atom": 38, "magnetic_order": "none"}, "notes_on_the_results": {"notes": ["Without the coupling, neither edge is a threefold level that lies clear of the other bands, so no split-off energy is given."]}, "run_times": {"this_property": ["r²SCAN+SOC single point with band energies (8 atoms, 144 k-points, with a search for the band edges over many further k-points): 15 s on 16 vCPUs (Intel Xeon)."]}}